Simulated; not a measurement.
{"formula": "CsCuCl2F", "space_group": "Fmmm", "property": "refractive index and optical absorption", "method": {"name": "r²SCAN+rVV10 by independent particles, moved to HSE06's gap, without excitons, local fields, phonons or spin–orbit coupling", "program": "dft", "known_error": "We have no test on magnets, and in our tests on 54 other crystals with direct gaps over 1.2 eV, it missed the refractive index measured below the gap by 3% on average."}, "notes": ["The onsets share the error of HSE06's gap. In our tests on 44 magnetic insulators of 3d metals, HSE06 missed the measured gap, mostly an edge of absorption, by 0.7 eV on average, and was usually too wide.", "The remaining notes are on the crystal's structure and ground state.", "Without a U, the gap in r²SCAN+rVV10 of a compound with moments on an open d shell can be several times too narrow.", "r²SCAN+rVV10 can choose the wrong magnetic order, or give one to a crystal that really has none."], "caution": "Some of these results are doubtful; see the notes after them.", "structure": {"cell": {"a": 9.414, "b": 9.903, "c": 9.973}, "sites": [["Cs", "8f", 0.25, 0.25, 0.25], ["Cu", "4a", 0, 0, 0], ["Cu", "4b", 0, 0, 0.5], ["Cl", "8g", 0.2467, 0, 0], ["Cl", "8h", 0, 0.2228, 0], ["F", "8i", 0, 0, 0.3167]], "relaxed_in": "r²SCAN+rVV10", "starting_structure": "a calculated one, made by putting other elements into a structure from the Materials Project or the Crystallography Open Database and relaxing it with the learned potential PET-OMat"}, "values": {"refractive_index_at_long_wavelengths": 2.03, "electronic_permittivity": 4.14, "refractive_index_at_589_nm": 2.29, "refractive_index_at_589_nm_by_polarisation": {"along a": 2.79, "along b": 2.25, "along c": 1.69}, "birefringence_at_long_wavelengths": 0.695, "birefringence_at_589_nm": 1.105, "abbe_number": null, "onset_of_direct_absorption_at_1_per_μm_eV": 2.63, "onset_above_band_gap_eV": 0.0, "onset_of_direct_absorption_at_10_per_μm_eV": 2.71, "direct_absorption_at_589_nm_per_μm": 0, "efficiency_of_an_ideal_solar_cell_0.5_μm_thick_by_direct_absorption_percent": 10.0}, "ground_state": {"method": "r²SCAN+rVV10", "program": "dft", "energy_above_hull_meV_per_atom": 51, "magnetic_order": "antiferromagnetic"}, "notes_on_the_results": {"notes": ["Every transition is moved up by 1.88 eV, which makes the least direct gap 2.63 eV, as in HSE06. That is also its band gap.", "The transition across r²SCAN+rVV10's least direct gap is weak: its Kane energy 2|p|²/m is 0.44 eV, as a mean over polarisations (1.3 along a, 0.00 along b and 0.00 along c). The first transition at that point whose mean Kane energy is 1 eV or more lies 0.54 eV higher. But absorption is strong just above that gap, so the transition across the least direct gap doesn't describe the edge.", "Some polarisation reaches 1 per μm at 2.63 eV, and at 3.58 eV all of them do, a spread of 0.94 eV. By axis, it is first reached at 2.63 eV along a, 2.79 eV along b and 3.58 eV along c.", "Up to 10 eV, the mean ε₂, smoothed by 0.1 eV, has peaks of 12 at 3.2 eV, 0.71 at 5.1 eV and 1.2 at 6.5 eV.", "The mean index rises by 0.4281 from 656 to 486 nm, for an Abbe number of 3.0, which doesn't count, since the crystal absorbs at or near those wavelengths.", "Sunlight (AM1.5G) offers 4.7 mA/cm² above the band gap of 2.63 eV, of which a film 500 nm thick on a mirror, with no reflection at its front, absorbs 4.7. With only the radiative loss of a perfect absorber with that gap, a film's efficiency would be 10.0%. That is as uncertain as the absorption near the edge.", "The shift exceeds the gap that it corrects, so the strength of the absorption near the edge is uncertain. Where that absorption is strong, the index is uncertain too, even at long wavelengths. In a magnet one shift for all transitions is crude, and those within an ion's own shell, which colour many such crystals, are missing.", "The remaining notes are on the crystal's structure and ground state.", "The crystal's relaxation began in space group I4/mmm with 10 atoms in the primitive cell, and didn't keep that symmetry."]}, "run_times": {"this_property": ["HSE06 single point with band energies (20 atoms, 3×3×3 k-mesh, bands at 4 k-points, spin-polarised): 82 s on 16 vCPUs (Intel Xeon).", "r²SCAN+rVV10 single point with independent-particle optics (20 atoms, 216 k-points, 184 bands, k·p interpolation between the k-points, spin-polarised): 3.0 min on 16 vCPUs (Intel Xeon).", "r²SCAN+rVV10 single point with independent-particle optics (20 atoms, 216 k-points, 1 k-point for the optics, 30 empty bands, spin-polarised): 2.1 min on 16 vCPUs (Intel Xeon).", "Together these used 1.7 vCPU-hours."]}}